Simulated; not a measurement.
{"formula": "NbMnAl", "space_group": "Imma", "property": "magnetocrystalline anisotropy and orbital moments", "method": {"name": "r²SCAN with spin–orbit coupling, in the projected form, by second variation, summed by tetrahedra, without the spins' canting", "program": "dft", "known_error": "On 20 ferromagnetic metals in our tests, given their measured structures and orders, it had the measured easy direction for 16 and the anisotropy constant within a factor of two for 10, but another order can reverse its sign. r²SCAN has no unique form for spins that can tilt. On 60 random magnets with small cells, in the DFT code but with smearing, older PAW data and coarser k-meshes, the spin–orbit part in its multicollinear form, which we trust less, differed from the projected form's by a median of 21%, and had the other sign for 6."}, "notes": ["The anisotropy is for 0 K, and includes the dipolar energy. We haven't tested the orbital moments against measurements.", "The remaining notes are on the crystal's structure and ground state.", "r²SCAN can give a metal moments that are too large, or that the real one lacks, and can choose the wrong order.", "r²SCAN's large moments on Mn made several metals' volumes over 5% too large in our tests."], "values": {"anisotropy_constant_MJ_per_m3": 0.65, "anisotropy_energy_meV_per_magnetic_atom": 0.19, "easy_axis": "b", "hard_axis": "a", "direction_is_clear_of_the_k_point_error": true, "orbital_moments_μB": {"spins along b": {"Mn": 0.003}, "spins along c": {"Mn": 0.005}}}, "structure": {"cell": {"a": 4.94, "b": 5.176, "c": 7.179}, "sites": [["Nb", "4e", 0, 0.25, 0.6313], ["Mn", "4c", 0.25, 0.25, 0.25], ["Al", "4a", 0, 0, 0]], "relaxed_in": "r²SCAN", "starting_structure": "a calculated one from the Alexandria database"}, "ground_state": {"method": "r²SCAN", "program": "dft", "energy_above_hull_meV_per_atom": 0, "magnetic_order": "antiferromagnetic"}, "notes_on_the_results": {"notes": ["In the calculated order, spins are opposed in all of the Mn–Mn pairs at 2.47 Å. The real crystal's pattern can be another.", "Spin–orbit coupling is added to the collinear state by second variation. In r²SCAN the spin moments within atomic spheres are Mn ±3.10 μB.", "The easiest direction is b. Spins along c cost 0.186 meV per magnetic atom more, and along a, the hardest, 0.397. The barrier between the first two is K = 0.65 MJ/m³, to within about 0.01 from the k-points and how they are summed.", "In meV per magnetic atom, the energy along c less that along b is made of +0.185 from spin–orbit coupling in second variation with smearing, +0.002 from removing the smearing and −0.001 from the dipolar fields between the atoms (without a sample's shape). Half the change in each element's spin–orbit energy is Nb +0.190, Mn +0.001, Al +0.001. That splits what two elements cause together equally between them, and would add up to the first part if second order were exact.", "Orbital moments are means over a site's atoms, projected on orthogonalised (Löwdin) atomic orbitals, in second variation, and positive where parallel to the atom's spin.", "The dipolar part is summed over the spin density of the run without spin–orbit coupling. It leaves out each atom's field on itself, taking an atom to be all the points that lie nearest to it.", "In its projected form, r²SCAN sees the spin density only along the direction that is being tested, so a tilt of the spins away from that direction has no exchange field. Symmetry lets the spins cant when they lie along some of these directions. The projected form leaves out the energy of that canting, which can exceed the whole anisotropy, and reverse its sign.", "The finest k-mesh has 1,728 points. The directions' energies are summed on it by tetrahedra, which have no smearing but converge more slowly with the k-mesh. The density, the spin and orbital moments and the elements' shares have a Gaussian smearing of 0.1 eV. The PAW data and the cutoff, of 528 eV, are the defaults of the DFT code."]}, "run_times": {"this_property": ["r²SCAN single point (12 atoms, 216 k-points, spin-polarised): 20 s on 4 vCPUs (Intel Xeon).", "NumPy and SciPy, dipolar sum over the spin density: 4 s on 4 vCPUs (Intel Xeon).", "r²SCAN single point with force-theorem magnetic anisotropy, continued from the converged state (12 atoms, 216 k-points, 1,728-point k-mesh for the non-self-consistent bands, spin-polarised): 3.0 min on 4 vCPUs (Intel Xeon).", "Together these used 13 vCPU-minutes."]}}